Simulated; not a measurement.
{"formula": "Sc2TiNiCu2Al3", "space_group": "Amm2", "property": "plasma frequency and Fermi velocity", "method": {"name": "r²SCAN", "program": "The DFT code and BoltzTraP2 26.3.1", "known_error": "In our tests on 28 metals, its plasma frequencies missed the measured ones by 13% in the median and were mostly too high, most of all in the magnets Fe and FeSn, at 1.7 and 2.6 times the measured."}, "notes": ["BoltzTraP2 interpolated the bands from 613 irreducible k-points. The sums over the Fermi surface are at 300 K, without spin–orbit coupling. The plasma frequency is Drude's, unscreened. All electrons are taken to have one mean free path λ, which isn't calculated. Correlations that make electrons heavier are left out."], "structure": {"cell": {"a": 3.392, "b": 11.99, "c": 6.885}, "sites": [["Sc", "4d", 0, 0.2024, 0], ["Ti", "2a", 0, 0, 0.3973], ["Ni", "2a", 0, 0, 0.7948], ["Cu", "4e", 0.5, 0.1617, 0.3001], ["Al", "2b", 0.5, 0, 0.0545], ["Al", "4e", 0.5, 0.1218, 0.6668]], "relaxed_in": "r²SCAN", "starting_structure": "a calculated one from the Open Quantum Materials Database"}, "values": {"plasma_frequency_eV": 2.8, "rms_fermi_velocity_1e5_m_per_s": 3.11, "resistivity_times_mean_free_path_1e-16_ohm_m2": 20.5, "lowest_plasma_frequency_eV": 1.26, "highest_plasma_frequency_eV": 4.36, "resistivity_times_mean_free_path_along_best_axis_1e-16_ohm_m2": 9.11, "resistivity_times_mean_free_path_along_worst_axis_1e-16_ohm_m2": 78.5}, "ground_state": {"method": "r²SCAN", "program": "dft", "energy_above_hull_meV_per_atom": 22, "magnetic_order": "none"}, "notes_on_the_results": {"notes": ["The plasma frequency is 4.36 eV along a, 1.69 along b and 1.26 along c, with a root mean square of 2.80. On their own k-mesh, these sums have 0.48 states per eV and atom at the Fermi level.", "The resistivity times λ is 9.11 × 10⁻¹⁶ Ω m² along a, 41.3 along b and 78.5 along c, with a harmonic mean of 20.5."]}, "run_times": {"this_property": ["r²SCAN single point with band energies (9 atoms, 360 k-points, bands at 100 k-points): 29 s on 4 vCPUs (AMD EPYC).", "r²SCAN single point with band energies, 4 runs (9 atoms, 360 k-points): from 17 s (bands at 253 k-points) to 22 s (bands at 320 k-points) on 16 vCPUs (AMD EPYC), summing to 77 s.", "BoltzTraP2, band interpolation and Boltzmann transport, 3 runs (9 atoms, 6 bands): from 4 s (100 irreducible k-points) to 4 s (613 irreducible k-points) on 4 vCPUs (AMD EPYC), summing to 12 s.", "Together these used 23 vCPU-minutes."]}}